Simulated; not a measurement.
{"formula": "TaRh2Au", "space_group": "P4/mmm", "property": "Mössbauer parameters", "of": {"nucleus": "197Au"}, "method": {"name": "r²SCAN", "program": "dft", "known_error": "Those of linear gold(I) were 11 to 38% too small, and those of square-planar gold(III) up to 1.9 mm/s off, most of all where the measured one is near zero."}, "notes": ["Spin–orbit coupling is left out, which can move the gradients at and beside Ta and Au. In our tests it moved some heavy elements' by next to nothing, and Bi's in Bi₂Se₃ by over half.", "The line was fitted to shifts from −1.47 to +2.45 mm/s, so one outside that range may be further off."], "structure": {"cell": {"a": 4.056, "c": 3.71}, "sites": [["Ta", "1a", 0, 0, 0], ["Rh", "2e", 0, 0.5, 0.5], ["Au", "1c", 0.5, 0.5, 0]], "relaxed_in": "r²SCAN", "starting_structure": "a calculated one from the Alexandria database"}, "values": {"sites": {"Au": {"isomer_shift_mm_per_s": null, "quadrupole_splitting_mm_per_s": -0.78, "Vzz_1e21_V_per_m2": -7.32, "asymmetry": 0, "Vzz_axis": "along c"}}}, "ground_state": {"method": "r²SCAN", "program": "dft", "energy_above_hull_meV_per_atom": 36, "magnetic_order": "none"}, "notes_on_the_results": {"notes": ["The parameters are for atoms at rest. Velocities are for the γ ray of 77.3 keV. The splitting has the sign of eQVzz, for the ground level's tabulated quadrupole moment Q of +547 mb (Stone, IAEA, INDC(NDS)-0833, 2021).", "At Au the isomer shift comes out as +2.94 mm/s.", "By Löwdin's projections in the DFT code, Au's d orbitals hold 9.51 electrons, and dxy + dx²−y² − (dxz + dyz)/2 − dz² is −0.07, with z along the axis of Vzz. These counts move charge from anions to cations, so they compare only between sites with like neighbours, and to about 0.03 electron. A positive imbalance makes Vzz more positive, but uneven p orbitals, which aren't counted, often outweigh it.", "The isomer shift is against a source in Pt, from the density at the nucleus by a straight line that is fitted to the measured shifts of 12 sites. It misses those by nearly a fifth of their range, so the shift isn't given as a value."]}, "run_times": {"this_property": ["r²SCAN single point with electric field gradients (4 atoms, 16,464 k-points): 2.8 min on 4 vCPUs (Intel Xeon).", "r²SCAN single point with electric field gradients on a coarser k-mesh as a check (4 atoms, 6,358 k-points): 42 s on 4 vCPUs (Intel Xeon).", "r²SCAN single point (4 atoms, 3,328 k-points): 22 s on 4 vCPUs (AMD EPYC).", "Together these used 16 vCPU-minutes."]}}